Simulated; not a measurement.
{"formula": "CrPt3", "space_group": "Pm-3m", "property": "relaxed structure and ground state", "method": {"name": "optB86b-vdW", "program": "VASP 6.6.1", "in_general": "The crystal is relaxed with density functional theory in VASP, a plane-wave PAW code, using optB86b-vdW, a nonlocal van der Waals functional, with spin. DFT starts from a learned potential's guess (PET-MAD or PET-OMat) where that lies near the starting structure, and from the starting structure too where the guess goes far. A few collinear magnetic orders are tried wherever a moment survives, and the relaxation keeps the starting symmetry unless such an order lowers it. All this is at 0 K, for perfectly ordered crystals, without zero-point energy, spin–orbit coupling or a Hubbard U. VASP gives the energies, forces and stresses, and our own optimiser moves the atoms and the cell, with the stress corrected for the finite cutoff.", "caveats": ["This functional's exchange is a GGA's, which makes a magnetic insulator's gap far too narrow, or closes it. In our test rev-vdW-DF2 gave NiCl₂ 1.0 eV, where HSE06 gave 4.2."]}, "notes": ["This functional's exchange is a GGA's, which makes a magnetic insulator's gap far too narrow, or closes it. In our test rev-vdW-DF2 gave NiCl₂ 1.0 eV, where HSE06 gave 4.2."], "structure": {"cell": {"a": 3.891}, "sites": [["Cr", "1a", 0, 0, 0], ["Pt", "3c", 0, 0.5, 0.5]], "relaxed_in": "optB86b-vdW", "starting_structure": "a measured one from the Crystallography Open Database", "before_relaxation": {"space_group": "Pm-3m", "cell": {"a": 3.873}, "sites": [["Cr", "1a", 0, 0, 0], ["Pt", "3c", 0, 0.5, 0.5]]}}, "values": {"volume_Å3_per_atom": 14.72, "density_g_per_cm3": 17.97, "formation_energy_eV_per_atom": -0.241, "band_gap_eV": 0.0, "magnetic_order": "ferromagnetic", "net_spin_moment_μB_per_formula_unit": 2.7, "largest_atomic_spin_moment_μB": 2.71}, "measured": ["Measured at an unlisted temperature: a = 3.873 Å (Bronger and Klemm, Zeitschrift für anorganische und allgemeine Chemie 319, 58, 1962; COD 1524103). The relaxed volume is 1.4% larger."], "notes_on_the_results": {"notes": ["Relaxed CrPt₃: space group Pm-3m, 4 atoms in the primitive cell, 14.72 Å³ per atom, 17.97 g/cm³", "Neighbours: Cr has 12 Pt at 2.75 Å [cuboctahedron]. Pt has 4 Cr at 2.75 Å and 8 Pt at 2.75 Å [cuboctahedron]. The shortest Cr–Cr distance is 3.89 Å.", "Formation energy: −0.241 eV per atom, from antiferromagnetic bcc Cr (space group Im-3m) and fcc Pt (space group Fm-3m).", "Magnetism: ferromagnetic, with a net moment of 2.70 μB per formula unit (μ₀M = 0.534 T). The moments within atomic spheres, whose radii are about 0.4 of each atom's shortest bond and so grow with it, are Cr 2.71, Pt −0.04 μB.", "This is the lowest state found from six collinear starts. On the structure relaxed from parallel spins, rougher runs with fewer k-points give the states these energies in meV per Cr, by the share of Cr–Cr pairs that are opposed: parallel, 0; 1/6 at 3.89 Å, +36; all at 3.89 Å, +73; 1/3 at 3.89 Å, +145. With each relaxed and with the full k-points, the best other state lies 27 meV per Cr higher. The list leaves out further states, from +167 up.", "Band gap (optB86b-vdW): none, so it is a metal. The density of states at the Fermi level, averaged over about 0.1 eV, is 1.30 per eV per atom. Its spin polarisation is 56%, in favour of the majority spin."]}, "run_times": {"this_calculation": ["VASP, optB86b-vdW single point, 9 runs: from 21 s (4 atoms, 5×5×5 k-mesh, spin-polarised, light settings) to 1.8 min (8 atoms, 216 k-points, spin-polarised, light settings) on 16 vCPUs, summing to 8.1 min.", "VASP, optB86b-vdW single point, 2 runs (16 atoms, spin-polarised): 2.5 min (128 k-points, light settings) and 9.2 min (512 k-points) on 32 vCPUs (AMD EPYC).", "The learned potential PET-OMat, finite-difference Hessian to precondition DFT's relaxation, 4 runs: from 7 s (4 atoms) to 9 s (8 atoms) on 4 vCPUs (Intel Xeon), summing to 31 s.", "VASP, optB86b-vdW relaxation, 3 runs (spin-polarised, 3 steps): from 87 s (4 atoms, 500 k-points) to 3.9 min (8 atoms, 6×6×6 k-mesh) on 16 vCPUs, summing to 8.4 min.", "VASP, optB86b-vdW relaxation (16 atoms, 98 k-points, spin-polarised, 4 steps): 11 min on 32 vCPUs (AMD EPYC).", "VASP, optB86b-vdW single point with band energies (4 atoms, 2,048 k-points, bands at 85 k-points, spin-polarised): 59 s on 16 vCPUs (AMD EPYC).", "Together these used 17 vCPU-hours."]}}